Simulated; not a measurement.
{"formula": "Sr2AgRuO6", "space_group": "R3", "property": "lattice thermal conductivity", "of": {"temperature_K": 300}, "method": {"name": "the phonons' Boltzmann equation with three-phonon, four-phonon and isotope scattering but none by electrons or spins, and wave-like tunnelling between branches, on forces from r²SCAN", "program": "The DFT code, phono3py 4.13 and FourPhonon 1.3, with our own scripts for the force constants", "known_error": "In our tests near 300 K, some in PBEsol, crystals that were too anharmonic for this method or had imaginary modes came out at 0.3 to 4 times the measured value."}, "notes": ["The crystal is taken as perfectly ordered, and any mixing of its elements on one kind of site, as in a solid solution, would usually lower the conductivity, and greatly if their masses differ widely.", "The forces are those of the ferrimagnetic state that was calculated, at 0 K. Heat that the spins carry is left out, and so is their scattering of phonons. That scattering would lower the lattice's part, above all where the spins are disordered. In our test at 300 K, MnF₂, MnO and MnTe, and NiO and Fe₂O₃ with a U, came out at 0.7 to 1.4 times their measured conductivities, but Cr₂O₃ at 3.4 times.", "Wavevectors q are in the reciprocal axes of the conventional cell.", "The remaining notes are on the crystal's structure and ground state.", "r²SCAN can choose the wrong magnetic order, or give one to a crystal that really has none."], "caution": "Some of these results are doubtful; see the notes after them.", "values": {"conductivity_W_per_m_K": null}, "structure": {"cell": {"a": 5.796, "c": 13.63}, "sites": [["Ag", "3a", 0, 0, 0], ["Sr", "3a", 0, 0, 0.2524], ["Sr", "3a", 0, 0, 0.7505], ["Ru", "3a", 0, 0, 0.5062], ["O", "9b", 0.0428, 0.6025, 0.2634], ["O", "9b", 0.1087, 0.353, 0.1032]], "relaxed_in": "r²SCAN", "starting_structure": "a calculated one from the Alexandria database"}, "ground_state": {"method": "r²SCAN", "program": "dft", "energy_above_hull_meV_per_atom": 71, "magnetic_order": "ferrimagnetic"}, "notes_on_the_results": {"notes": ["The conductivity isn't settled, since at 300 K the calculated widths of its phonons are on average 11.6% of their frequencies, and we trust this perturbation theory only up to 8%. The fitted force constants give no imaginary phonon.", "The solution itself came to 1.22 W/(m K), as a mean over directions. That and the figures below may be far off, and count as no values. In our tests, crystals that were too anharmonic mostly came out at 0.4 to 0.9 times their measured conductivities, but CuI at 4 times. The force constants were fitted to the forces in 142 randomly displaced supercells, without the long-range forces of Born charges, for which the crystal's gap in r²SCAN is too narrow.", "By direction, the solution came to 1.23 W/(m K) in the plane of a and b, and 1.20 along c.", "The heat capacity is 2.64 MJ/(m³ K). In displacements as large as classical thermal motion's, the cubic forces are 21% of the harmonic ones. The strongest bonds set that figure, which says little of a loosely held atom. Over all the modes, most of which carry little heat, the phonons' widths are on average 11.6% of their frequencies. Four-phonon collisions make 18% of the scattering of those that carry the heat.", "Half of the heat is carried by phonons below 44 cm⁻¹, and nine tenths below 145, in a spectrum that reaches 634 and whose widest gap runs from 530 to 562. Half is carried by free paths of over 8.0 nm, in modes that hold 0.49% of the heat capacity. Half is carried by phonons that are faster than 2.1 km/s, and half by those that live longer than 3.0 ps. These medians follow whichever modes still carry the heat, so more scattering can raise them.", "By frequency, in steps of 50 cm⁻¹ from zero, the shares of the heat are 59, 24, 7, 3, 2, 0 and 1%, with 4% above 350. By branch, counted from the lowest at each wavevector, the first 6 carry 21, 23, 33, 2, 2 and 2%, and the other 24 together 16%.", "These are the 8 modes with the largest shares of the heat on this mesh of 1,215 wavevectors, each with its number of equivalent wavevectors, its frequency, speed and lifetime, and their joint share: branch 3 at q = (1/9, 0, 0), ×6, 39 cm⁻¹, 5.1 km/s, 6.8 ps, 8.2%; branch 3 at q = (0, 1/9, 1/5), ×6, 43 cm⁻¹, 4.7 km/s, 5.5 ps, 4.6%; branch 3 at q = (0, 0, 1/5), ×2, 23 cm⁻¹, 4.8 km/s, 20 ps, 4.5%; branch 3 at q = (1/9, 0, 1/5), ×6, 44 cm⁻¹, 4.7 km/s, 4.5 ps, 3.8%; branch 1 at q = (1/9, 0, 0), ×6, 12 cm⁻¹, 2.3 km/s, 11 ps, 2.8%; branch 1 at q = (0, 1/9, 1/5), ×6, 19 cm⁻¹, 2.6 km/s, 11 ps, 2.7%; branch 2 at q = (1/9, 0, 0), ×6, 18 cm⁻¹, 2.0 km/s, 12 ps, 2.3%; branch 2 at q = (0, 1/9, 1/5), ×6, 23 cm⁻¹, 2.2 km/s, 9.9 ps, 1.9%. The modes nearest Γ also stand for the longer waves that the mesh misses, so their shares, and those of the lowest frequencies, depend on the mesh. The four-phonon rates are sampled at random, so the lifetime and share of a mode that is scattered mostly that way can be far off.", "It would be 12% higher without four-phonon scattering, the same with one isotope of each element, and the same by relaxation times, which treat every collision as resisting the flow. Tunnelling between modes gives 45% of it, or 0.55 W/(m K), which is left out of the shares of the heat above. Our own correction for the longest sound waves, which phono3py's mesh samples poorly, gives 8% of the conductivity. In grains of 100 nm, whose walls scatter every phonon, it is 1.13 W/(m K), or 93% as much. That includes 0.55 W/(m K) of tunnelling, which was calculated again with the walls' scattering added to the modes' widths. Of the heat in those grains, tunnelling aside, half is carried below 46 cm⁻¹ and nine tenths below 169, and the lowest three branches carry 73%. With tunnelling, the conductivity within such a grain is 1.15 W/(m K) along a, 1.15 along b and 1.09 along c. Tunnelling isn't calculated again for the mean values without four-phonon scattering and with one isotope of each element, but is held at 0.55 W/(m K).", "By the fitted force constants, the lowest optical mode at Γ is 103 cm⁻¹, with 69% of its kinetic energy on O (55% on O2 and 13% on O1) and 25% on Sr (15% on Sr1); and the lowest mode of the waves that double the cell, at q = (1/2, 0, 1/2), is 43 cm⁻¹, moving the atoms mostly perpendicular to c, with 52% of its kinetic energy on Sr (30% on Sr2 and 21% on Sr1), 25% on O (14% on O1 and 10% on O2) and 21% on Ag. A mode can be low because its atoms are heavy, so these shares needn't show which atom is held most loosely.", "At 300 K its phonons are strongly damped. Heat then also shifts their frequencies, which is left out, and can change the value by a third or more.", "As calculated, the crystal has no gap, or one of under 0.1 eV. Heat that electrons carry, which is most of a good metal's, is left out, and so is their scattering of phonons. An element's sites are numbered in the order in which the structure lists them.", "A separate calculation of its harmonic spectrum, by frozen waves, found no imaginary mode at its own wavevectors.", "The remaining notes are on the crystal's structure and ground state.", "Without a U, the gap in r²SCAN of a compound with moments on an open d shell can be several times too narrow.", "The ground state leaves out spin–orbit coupling, which is strong on Ru, and can change or remove the moments, and with them the order and any gap."]}, "run_times": {"this_property": ["Drawing of randomly displaced supercells: 1 s on 4 vCPUs (AMD EPYC).", "r²SCAN single point, 146 runs (spin-polarised): from 24 s (30 atoms, 45 k-points) to 3.0 min (50 atoms, 50 k-points) on 16 vCPUs (Intel Xeon), summing to 2.4 h.", "phono3py and FourPhonon, phonon Boltzmann transport with three-phonon scattering and randomly sampled four-phonon processes, after a fit of force constants to given forces (10 atoms, 1,215 three-phonon q-points): 5.5 min on 16 vCPUs (Intel Xeon).", "Together these used 41 vCPU-hours."]}}